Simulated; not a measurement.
{"title": "Electromigration: the electrons' wind on W as it jumps into a vacancy of WSi2", "method": "Plane-wave PAW DFT, at 570 eV with a Fermi–Dirac smearing of 0.1 eV and no spin–orbit coupling, in a cell of 108 sites at the cold lattice. r²SCAN relaxed this named jump's ends, from shaken starts, and its path, by a nudged elastic band of five images that also tried three routes to the side, and searched its start and top for lower electronic states. Other routes through the crystal weren't searched here. On a spline through that band, and with no further relaxation, 15 images (half of them by symmetry) gave self-consistent Hamiltonians on 4×4×4 k-points, which the program projected on s, p and d orbitals on 2×2×2. The highest energy is that of a parabola through the top three. The wind is from our own script, and not from that program. It sets each Hamiltonian into the infinite crystal, solves for the scattered waves at the Fermi level (broadened by 0.06 eV) to all orders, fills them as a current would with one relaxation time for all, and sums their work on the atom and its yielding neighbours. Between images it interpolates the Hamiltonians by a cubic, and takes more points of that wherever the force peaks. PBEsol, RPBE and LAK take the same path, scaled to each one's own volume of the crystal, and start from the same spin state. This is a jump in the bulk, whereas atoms in a thin line mostly move along its boundaries and faces. LAK's energies aren't given.", "our tests": "From cells of 64 sites to ones of 108 or 125, r²SCAN's K changed by 1 to 11% for the own atoms of Al, Cu and Mo, by 9 µΩ·cm (over half of a value near zero) for Rh's, and by 40% for Ni in NiAl. From about 100 sites to twice as many, it changed by 7% for that jump and by 4% for one of Al in CuAl2. Twice as many images changed it by 2% or less for Mn in Cu and Nb in Al3Nb, by 3 and 12 µΩ·cm (17% and nearly all, of values near zero) for Ir in IrAl and Rh in RhSi, and by 6 to 48% for Co in Cu, Rh, Ir, W and Co2Si, whose electronic state seems to switch on the way. A band of 11 images changed it by at most 5% in five crooked jumps, and twice the broadening raised Mo's by 11%. On unrelaxed jumps in PBEsol, a rough second route through the program's own linear response gave the force at the top within about 15% in Cu and Al and 35% in Mo. The single relaxation time is untested, and matters most where electrons and holes nearly cancel.", "lab check": "This method missed its lab check. Against 14 firmly measured effective charges times resistivities, nearly all in noble or simple metals, the main method had the wrong sign in 1 (sodium, whose cold cell distorted), and erred by a factor of 1.7 on average, with a wrong sign counted as tenfold. Against 14 less certain ones it had the wrong sign in 4, and the factor was 3.3. In transition metals its sign was wrong in 3 of 4. Most measurements include the direct force, and laboratories differ severalfold. We found none for Ru, Mo, Rh, Ir, W or a compound.", "host": {"formula": "WSi2", "structure": "C11b", "space group": "I4/mmm (139)", "a, b and c in r²SCAN, Å": [3.212, 3.212, 7.804]}, "jump": {"sites": "from the W site to another", "length, Å": 3.21, "in units of a, b and c": [0.0, -1.0, 0.0], "its path, in r²SCAN": "With its copies this jump leads only within layers. The path bends 0.8 Å off the straight line."}, "result": {"about": "K is the current's work over the whole jump, divided by the jump's length, the charge e and the current density. It's negative where the atom is pushed along the electrons' flow, towards the anode, and K over the metal's resistivity is the wind's part of this jump's effective charge Z*. The field's direct force isn't in it. An element's measured Z* combines all the jumps that carry it through the crystal, and a solute's also has the flow of vacancies around it.", "the wind's coefficient K, in µΩ·cm, for a current along the jump": {"r²SCAN": -2790, "PBEsol": -2629, "RPBE": -2853, "LAK": -3022}, "K with the Fermi level 0.05 eV lower and higher, in r²SCAN": [-3406, -2125], "direction": "As calculated, with the current along the jump, the wind pushes it along the electrons' flow in each method, and their range is 14% of their mean. K's real sign may be the opposite, since this method often had the wrong sign against the few, uncertain measurements in transition metals. This record's doubts may reach the sign too.", "the size of its mean force at 10 MA/cm², in r²SCAN, eV/µm": 2.8, "the highest energy over the start, with no current, eV": {"r²SCAN": 7.16, "PBEsol": 6.93, "RPBE": 6.54}, "rates": {"about": "The common logarithm of (kT/h) exp(−E/kT), per second, for this jump once the vacancy is there, with the highest energy as E. The prefactor is assumed, so it may be a power of ten or two off. In our tests, larger cells changed such barriers by up to 7%, or by up to about 2.5 powers of ten at 105 °C.", "105 °C": {"r²SCAN": -82.5, "PBEsol": -79.5, "RPBE": -74.3}, "400 °C": {"r²SCAN": -40.5, "PBEsol": -38.7, "RPBE": -35.8}}}, "along the path, in r²SCAN": {"the atom's progress along the jump at each image, Å": [0.01, 0.15, 0.33, 0.57, 0.84, 1.08, 1.32, 1.59, 1.86, 2.13, 2.39, 2.62, 2.84, 3.02, 3.2], "energy at each image, eV": [0.0, 0.39, 1.53, 3.46, 5.61, 6.96, 7.14, 7.12, 7.14, 6.96, 5.61, 3.46, 1.53, 0.39, 0.0], "K in each stretch between images, µΩ·cm": [-499, -569, -874, -2538, -2037, -4009, -7454, -7181, -3608, -1926, -2806, -998, -541, -401], "its nearest atoms in r²SCAN, Å": {"at the start": ["4 Si at 2.59", "2 Si at 2.61", "4 Si at 2.62"], "at the top": ["1 Si at 2.27", "1 Si at 2.37", "1 Si at 2.42", "1 Si at 2.49", "1 Si at 2.58", "1 Si at 2.66"]}, "the whole defect's resistivity, µΩ·cm per at.%": {"by our script, with Ziman's formula, along the jump": {"at the start": 215.0, "at the middle image": 296.0}}}, "doubts": ["Some of these results are doubtful; see the notes after them."], "series": ["The electrons' wind on the host atoms in conductors for wiring"], "structures, in r²SCAN": {"crystal": {"primitive vectors, Å": [[0.0, -3.2116, 0.0], [-3.2116, 0.0, 0.0], [1.6058, -1.6058, -3.902]], "atoms, Å": ["W 0 0 0", "Si -1.6058 -1.6058 -1.289", "Si 0 -3.2116 -2.6131"], "supercell, in primitive vectors": [[-1, 4, 2], [1, 2, -2], [-2, -1, -2]]}, "the jump's two sites, Å": [[0.0, 0.0, 0.0], [0.0, -3.2116, 0.0]], "the atom and its nearest at the start, from its first site": ["W 0 -0.01 0", "Si 1.561 -1.651 1.252", "Si -1.561 -1.651 1.252", "Si -1.561 -1.651 -1.251", "Si 1.562 -1.651 -1.251", "Si 0 0.001 -2.61", "Si 0 0.001 2.611", "Si 1.616 1.598 1.292", "Si -1.616 1.598 1.292", "Si 1.616 1.599 -1.292", "Si -1.616 1.599 -1.292", "W 0 3.193 0", "W -3.218 0.006 0", "W 3.218 0.006 0"], "the atom and its nearest at the top, from its first site": ["W -0.351 -1.915 0.613", "Si -2.372 -1.528 1.574", "Si 1.873 -1.594 1.358", "Si -1.7 -1.6 -1.374", "Si 0.03 -3.257 2.678", "Si 1.505 -1.553 -1.147", "Si -0.016 -0.097 2.523", "Si -1.503 -4.697 1.219", "W -3.236 -3.237 -0.008", "Si 0.009 -3.222 -2.587", "Si 1.604 -4.798 1.229", "W -1.637 -1.632 3.915", "W -3.248 0.05 -0.031", "Si -1.543 -4.795 -1.28", "Si 0.011 0.028 -2.593", "Si -1.578 1.595 1.23", "Si -3.268 -3.371 2.675", "W 3.262 -3.238 -0.005", "Si 1.552 -4.764 -1.252", "W 1.663 -1.609 3.95", "Si 1.61 1.593 1.235"]}, "notes_on_the_results": {"doubts": ["Our script's resistivity of the defect at rest is 118% above that of the program's own solver, so its models or its single relaxation time may not suit this case."]}, "run_times": ["r²SCAN relaxation of the perfect crystal (3 atoms): 11 s on 8 vCPUs (AMD EPYC).", "r²SCAN relaxations and nudged elastic band in the DFT code (107 atoms): 2,995 s on 16 vCPUs (AMD EPYC).", "r²SCAN single points along a jump, with their models in local orbitals, in the DFT code (107 atoms): 5,392 s on 32 vCPUs (Intel Xeon).", "PBEsol stresses of the perfect crystal, for its volume, in the DFT code (3 atoms): 13 s on 8 vCPUs (AMD EPYC).", "PBEsol single points along a jump, with their models in local orbitals, in the DFT code (107 atoms): 1,651 s on 32 vCPUs (Intel Xeon).", "RPBE stresses of the perfect crystal, for its volume, in the DFT code (3 atoms): 18 s on 8 vCPUs (AMD EPYC).", "RPBE single points along a jump, with their models in local orbitals, in the DFT code (107 atoms): 4,167 s on 32 vCPUs (Intel Xeon).", "LAK stresses of the perfect crystal, for its volume, in the DFT code (3 atoms): 16 s on 8 vCPUs (AMD EPYC).", "LAK single points along a jump, with their models in local orbitals, in the DFT code (107 atoms): 4,708 s on 32 vCPUs (Intel Xeon).", "r²SCAN residual resistivity in the DFT code (107 atoms): 112 s on 16 vCPUs (AMD EPYC)."]}